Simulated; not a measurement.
{"material": "amorphous SiO₂/largely crystalline HfO₂ with an oxide layer of 75% Sc and 25% Ga", "family": "dipole layers between amorphous silica and largely crystalline hafnia", "design": {"dopant": "Ga", "codopant": "Sc", "share": 75}, "added_cations_1e14_per_cm2": {"Ga": 1.81, "Sc": 5.44}, "method": "Learned potentials made this structure. NEP89 quenched the two films, and PET-MAD relaxed them, and then, with every mass set to 25 u, melted the middle of the stack at 5000 K, held it at 3200 K for 4.5 ps, cooled it to 1400 K in 9 ps and then to 100 K, and relaxed it. r²SCAN at 500 eV (PAW, Γ point, dipole correction) then relaxed it for up to 12 steps, towards 0.12 eV/Å. Atoms tagged 0 stayed where the potentials put them, and those tagged 2 moved as one body. The undoped stacks' and crystalline oxides' values were calculated beforehand in the DFT code, with the same PAW files. A threshold shift is the vacuum step of a blank, which is the same stack with a layer of HfO₂, less this stack's.", "check_against_measurements": "This method missed its check: for six elements, differences between mean shifts were 0.32 V off, where 0.25 was allowed and predicting no change gives 0.44. That supports a large change's direction, and not its size. The other quantities are unchecked. No measured shift was compared for Ga. Measured with Sc alone, in other stacks: −0.05 V for a whole film of its oxide, with fixed charge taken out (Adachi et al., ECS Transactions 11(4), 157, 2007).", "limits": "There is no silicon channel, gate metal or fixed charge, and the layer was put at the interface by hand. The potentials have no explicit long-range electrostatics. PET-MAD's energies favour large dipoles more than r²SCAN's do, so it probably exaggerates differences between layers. The slab's free faces can set its gap. The melt's height is fixed by an assumed volume for each oxide, which the added thickness mostly repeats.", "note": "This is one small glass. Its step scatters from glass to glass by 0.6 to 1.2 V, depending on the layer, so only the mean of many is a prediction. A state's shares are as the DFT code divides it among the atoms, and another division would give other shares.", "zero_of_the_shifts": "The blank only adds HfO₂ to HfO₂, which should shift nothing, yet its vacuum step lies 0.26 ± 0.05 V from that of the stack with no layer, for an unknown cause. So the zero of these shifts is unsure by about that much, and those from the blank were mostly more negative than the measured ones. This layer's mean shift is negative from the blank and positive from the stack with no layer, so the calculation doesn't show which way it moves a threshold.", "threshold_shift_of_all_cells_V": {"mean": -0.206, "standard_error": 0.065, "cells": 125, "mean_from_the_stack_with_no_layer": 0.062}, "r2SCAN": {"vacuum_step_hafnia_less_silica_eV": -2.118, "slab_gap_eV": 4.047, "highest_filled_state_shares": {"O": 0.95, "Si": 0.0, "Hf": 0.04, "Ga": 0.0, "Sc": 0.01}, "lowest_empty_state_shares": {"O": 0.4, "Si": 0.0, "Hf": 0.59, "Ga": 0.0, "Sc": 0.0}, "threshold_shift_V": 0.261, "largest_force_left_eV_per_angstrom": 0.077, "dopants": {"Ga": {"effective_coordination_number": 4.27, "oxygen_bond_angstrom": 1.888, "share_of_its_oxygens_on_Si": 0.12, "share_of_its_oxygens_on_Hf": 0.62}, "Sc": {"effective_coordination_number": 4.52, "oxygen_bond_angstrom": 2.052, "share_of_its_oxygens_on_Si": 0.32, "share_of_its_oxygens_on_Hf": 0.64}}, "Si_O_Si_bridges": 43, "oxygens_on_one_Si": 10, "O_O_bonds": 0}, "structure_from_the_learned_potentials": {"cell_angstrom": [10.5, 10.5, 29.0], "elements": "O O Si O Si O O O O O Si Si O O O O O O O Si O O Si O O O O O Si O O O O Si O Si O Si O O Si O O O Si O O O Si O Si Si Si Si Si O O O O O O O O O Si Si Si Si O Si O Si Hf O O O Hf Hf O O O O O O Hf Hf O O O O O O O O O O O O O O O Hf Hf O O Hf Hf O O Hf Hf O O O Hf O O Hf Hf Hf O Hf O O O O O Hf O O Hf Hf O Hf O O O O Hf Hf O O Hf Hf Ga Sc O Sc O O O Ga Sc O O O O Sc Sc O O O O Sc", "tags": "00010011011110000011101100110101000001010110010010111111110011111000000011221221212122212111122122222211211112222122112211212112221121111212111211111111111111111111", "positions_angstrom": [[3.497, 2.172, 6.378], [4.709, 10.22, 8.704], [0.591, 2.062, 8.739], [7.367, 2.536, 9.38], [2.102, 1.363, 6.388], [1.678, 7.81, 5.28], [1.074, 1.794, 10.254], [2.66, 3.698, 11.089], [9.574, 1.588, 8.396], [8.815, 0.784, 10.64], [6.784, 3.954, 9.828], [9.381, 4.919, 11.341], [5.382, 3.786, 10.655], [1.025, 2.388, 5.722], [9.637, 4.157, 6.47], [4.038, 8.484, 5.932], [7.383, 0.137, 8.347], [5.687, 0.768, 6.538], [4.616, 8.56, 10.822], [4.053, 4.5, 11.254], [10.028, 6.134, 10.496], [10.448, 8.305, 9.013], [4.653, 1.012, 9.683], [7.874, 4.646, 10.8], [1.365, 6.654, 7.66], [8.922, 6.267, 8.091], [8.279, 7.928, 10.437], [2.304, 7.803, 9.937], [2.509, 8.99, 6.038], [7.778, 9.768, 12.366], [2.26, 10.498, 5.512], [0.447, 0.886, 15.066], [4.19, 7.248, 8.308], [8.236, 1.189, 9.215], [9.948, 6.637, 5.745], [6.011, 10.142, 7.679], [7.526, 5.428, 6.051], [3.876, 7.435, 9.915], [5.747, 3.474, 6.452], [3.447, 0.568, 10.72], [4.978, 2.168, 6.992], [9.305, 5.084, 12.937], [10.42, 3.744, 11.077], [4.911, 2.234, 8.635], [9.001, 5.64, 6.599], [6.627, 7.3, 12.376], [5.216, 6.1, 6.412], [1.629, 1.094, 7.936], [1.259, 2.914, 11.388], [0.963, 3.523, 8.099], [4.586, 10.07, 11.466], [9.356, 7.167, 9.444], [4.228, 9.221, 14.433], [10.46, 2.108, 14.008], [7.923, 8.174, 12.047], [4.064, 6.003, 10.65], [9.059, 7.779, 13.238], [1.168, 2.414, 12.933], [6.573, 4.87, 8.505], [2.074, 9.091, 7.59], [4.471, 10.012, 13.036], [5.781, 0.565, 10.833], [10.401, 10.029, 12.455], [5.607, 9.311, 15.281], [9.034, 0.31, 12.146], [6.244, 4.941, 6.898], [4.938, 7.596, 6.94], [1.471, 7.997, 8.586], [6.199, 8.6, 7.212], [1.042, 6.544, 6.061], [1.518, 5.007, 5.777], [0.704, 3.779, 6.497], [9.686, 9.195, 19.597], [4.559, 6.877, 17.013], [6.339, 6.519, 21.905], [9.839, 3.996, 21.715], [6.338, 4.132, 19.426], [8.089, 5.404, 22.197], [8.085, 9.283, 23.651], [6.152, 9.354, 18.428], [6.339, 3.994, 21.713], [8.03, 7.731, 19.701], [2.839, 6.518, 21.907], [7.064, 5.981, 14.774], [4.588, 5.404, 22.197], [1.087, 0.156, 22.183], [8.092, 6.844, 23.717], [2.109, 3.02, 17.104], [9.838, 1.275, 21.897], [2.342, 8.405, 18.053], [4.03, 8.038, 19.832], [4.658, 5.185, 15.257], [5.418, 6.011, 19.663], [4.586, 9.284, 23.655], [4.589, 6.843, 23.72], [8.105, 10.481, 20.069], [6.336, 9.247, 21.702], [4.587, 4.03, 23.666], [9.839, 6.521, 21.895], [4.586, 1.588, 23.712], [9.839, 9.25, 21.7], [6.339, 7.993, 23.288], [3.434, 6.552, 18.562], [4.698, 0.129, 20.122], [2.839, 9.244, 21.701], [6.061, 8.044, 19.936], [9.742, 3.166, 19.52], [1.112, 2.596, 19.871], [5.118, 2.551, 19.037], [1.087, 5.404, 22.196], [9.839, 7.992, 23.282], [1.089, 4.03, 23.668], [1.088, 1.587, 23.714], [8.14, 5.067, 20.048], [2.839, 7.993, 23.288], [2.838, 1.271, 21.896], [1.984, 4.796, 14.906], [0.576, 4.24, 16.624], [9.838, 2.737, 23.295], [6.338, 2.736, 23.294], [10.11, 9.803, 17.73], [2.9, 9.75, 19.426], [8.087, 4.03, 23.67], [10.276, 7.41, 18.818], [2.837, 3.994, 21.712], [8.74, 9.655, 15.46], [7.447, 7.348, 17.037], [4.587, 0.155, 22.181], [1.084, 6.843, 23.717], [6.338, 1.271, 21.899], [7.057, 9.272, 16.537], [2.844, 2.741, 18.935], [8.088, 1.588, 23.716], [8.673, 6.2, 18.382], [2.983, 0.775, 18.077], [3.257, 4.661, 19.078], [1.018, 10.129, 20.092], [1.087, 9.282, 23.654], [8.999, 6.198, 14.478], [8.088, 0.158, 22.182], [7.716, 2.537, 19.508], [6.982, 4.85, 17.659], [6.465, 0.892, 19.114], [2.838, 2.737, 23.291], [6.087, 5.929, 16.438], [2.548, 1.084, 16.031], [4.288, 4.644, 12.854], [9.395, 0.825, 16.684], [3.64, 2.138, 14.878], [1.841, 6.073, 17.176], [0.799, 7.74, 15.081], [3.553, 3.853, 14.51], [5.447, 6.259, 13.512], [9.108, 1.602, 13.197], [9.688, 5.903, 16.362], [10.14, 3.333, 15.015], [2.974, 9.791, 15.242], [10.351, 9.28, 14.252], [2.875, 6.475, 15.459], [4.013, 7.614, 14.088], [10.253, 4.793, 18.548], [7.402, 0.709, 17.281], [9.938, 2.498, 17.603], [0.69, 7.849, 17.106]]}, "structure_after_r2SCAN": {"cell_angstrom": [10.5, 10.5, 29.0], "elements": "O O Si O Si O O O O O Si Si O O O O O O O Si O O Si O O O O O Si O O O O Si O Si O Si O O Si O O O Si O O O Si O Si Si Si Si Si O O O O O O O O O Si Si Si Si O Si O Si Hf O O O Hf Hf O O O O O O Hf Hf O O O O O O O O O O O O O O O Hf Hf O O Hf Hf O O Hf Hf O O O Hf O O Hf Hf Hf O Hf O O O O O Hf O O Hf Hf O Hf O O O O Hf Hf O O Hf Hf Ga Sc O Sc O O O Ga Sc O O O O Sc Sc O O O O Sc", "tags": "00010011011110000011101100110101000001010110010010111111110011111000000011221221212122212111122122222211211112222122112211212112221121111212111211111111111111111111", "positions_angstrom": [[3.497, 2.172, 6.378], [4.709, 10.22, 8.704], [0.591, 2.062, 8.739], [7.372, 2.542, 9.348], [2.102, 1.363, 6.388], [1.678, 7.81, 5.28], [1.072, 1.769, 10.243], [2.692, 3.679, 11.035], [9.574, 1.588, 8.396], [8.782, 0.841, 10.654], [6.82, 3.958, 9.821], [9.429, 4.921, 11.338], [5.415, 3.786, 10.632], [1.025, 2.388, 5.722], [9.637, 4.157, 6.47], [4.038, 8.484, 5.932], [7.383, 0.137, 8.347], [5.687, 0.768, 6.538], [4.609, 8.556, 10.795], [4.079, 4.479, 11.226], [10.023, 6.157, 10.492], [10.448, 8.305, 9.013], [4.65, 1.002, 9.689], [7.907, 4.628, 10.826], [1.365, 6.654, 7.66], [8.922, 6.267, 8.091], [8.252, 7.951, 10.368], [2.3, 7.776, 9.937], [2.509, 8.99, 6.038], [7.776, 9.772, 12.346], [2.26, 10.498, 5.512], [0.535, 0.768, 14.986], [4.19, 7.248, 8.308], [8.236, 1.189, 9.215], [9.948, 6.637, 5.745], [6.011, 10.142, 7.679], [7.526, 5.428, 6.051], [3.873, 7.421, 9.912], [5.747, 3.474, 6.452], [3.431, 0.559, 10.72], [4.978, 2.168, 6.992], [9.436, 5.088, 12.936], [10.471, 3.753, 11.048], [4.911, 2.234, 8.635], [9.001, 5.64, 6.599], [6.619, 7.31, 12.292], [5.216, 6.1, 6.412], [1.629, 1.094, 7.936], [1.294, 2.896, 11.354], [0.963, 3.523, 8.099], [4.553, 10.045, 11.474], [9.351, 7.175, 9.424], [4.251, 9.034, 14.43], [10.563, 2.026, 13.969], [7.923, 8.183, 11.979], [4.075, 5.996, 10.668], [9.071, 7.763, 13.105], [1.244, 2.355, 12.882], [6.573, 4.87, 8.505], [2.074, 9.091, 7.59], [4.398, 9.872, 13.042], [5.754, 0.556, 10.866], [10.404, 10.016, 12.338], [5.614, 9.212, 15.293], [9.031, 0.311, 12.122], [6.244, 4.941, 6.898], [4.938, 7.596, 6.94], [1.471, 7.997, 8.586], [6.199, 8.6, 7.212], [1.042, 6.544, 6.061], [1.518, 5.007, 5.777], [0.704, 3.779, 6.497], [9.896, 9.035, 19.475], [4.79, 6.573, 17.008], [6.554, 6.326, 21.799], [10.054, 3.803, 21.609], [6.571, 3.941, 19.348], [8.304, 5.21, 22.091], [8.299, 9.09, 23.544], [6.343, 9.17, 18.414], [6.554, 3.801, 21.607], [8.271, 7.545, 19.634], [3.053, 6.325, 21.8], [7.259, 6.03, 14.702], [4.803, 5.211, 22.091], [1.302, -0.037, 22.076], [8.306, 6.651, 23.611], [2.254, 2.787, 17.052], [10.052, 1.082, 21.791], [2.553, 8.214, 18.01], [4.287, 7.88, 19.751], [4.98, 4.883, 15.2], [5.485, 5.714, 19.678], [4.801, 9.09, 23.548], [4.803, 6.65, 23.614], [8.329, 10.312, 19.967], [6.55, 9.054, 21.595], [4.801, 3.837, 23.56], [10.053, 6.328, 21.789], [4.801, 1.395, 23.605], [10.054, 9.056, 21.593], [6.554, 7.8, 23.181], [3.589, 6.381, 18.536], [4.877, 0.008, 20.035], [3.053, 9.051, 21.594], [6.296, 7.787, 19.862], [9.956, 2.976, 19.445], [1.293, 2.331, 19.806], [5.28, 2.433, 18.972], [1.302, 5.211, 22.09], [10.054, 7.798, 23.176], [1.304, 3.837, 23.562], [1.302, 1.394, 23.607], [8.351, 4.898, 19.967], [3.053, 7.8, 23.182], [3.052, 1.077, 21.789], [2.262, 4.527, 14.908], [0.79, 4.1, 16.562], [10.053, 2.544, 23.189], [6.553, 2.543, 23.187], [10.28, 9.66, 17.593], [3.115, 9.574, 19.341], [8.302, 3.836, 23.563], [10.511, 7.279, 18.663], [3.051, 3.801, 21.606], [8.745, 9.622, 15.357], [7.643, 7.233, 17.003], [4.801, -0.039, 22.075], [1.298, 6.649, 23.611], [6.552, 1.078, 21.793], [7.133, 9.138, 16.48], [3.018, 2.569, 18.88], [8.302, 1.394, 23.609], [8.931, 6.017, 18.3], [3.179, 0.585, 17.995], [3.176, 4.524, 19.006], [1.223, 9.928, 19.986], [1.302, 9.089, 23.547], [9.263, 6.257, 14.46], [8.303, -0.036, 22.076], [7.909, 2.351, 19.46], [7.219, 4.697, 17.603], [6.643, 0.721, 19.077], [3.053, 2.543, 23.185], [6.375, 5.76, 16.354], [2.645, 0.9, 15.991], [4.354, 4.543, 12.827], [9.476, 0.706, 16.606], [3.821, 1.872, 14.843], [2.032, 5.972, 17.018], [0.432, 7.561, 14.964], [3.802, 3.58, 14.427], [5.664, 6.112, 13.429], [9.167, 1.56, 13.216], [9.817, 5.667, 16.357], [10.312, 3.243, 14.986], [2.938, 9.492, 15.248], [10.32, 9.258, 14.128], [3.304, 6.114, 15.465], [4.176, 7.405, 14.098], [10.522, 4.626, 18.545], [7.498, 0.563, 17.23], [10.081, 2.342, 17.538], [0.906, 7.742, 16.966]]}, "run_times": ["melt and quench of 2 cells with the learned potential PET-MAD, 64 runs (164 atoms): 4,152 to 5,146 s each on 4 vCPUs (AMD EPYC).", "r²SCAN relaxation, 127 runs (164 atoms): 97 to 1,127 s each on 16 vCPUs (AMD EPYC, Intel Xeon).", "HSE06 single point, 4 runs (164 atoms): 407 to 981 s each on 16 vCPUs (AMD EPYC, Intel Xeon)."]}